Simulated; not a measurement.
{"step": "SiH2N(CH3)2* → N(CH3)2* + SiH2*", "face": "ZrSi₂(021)", "about": "Part of a network of reactions for the thermal atomic layer deposition of ZrSi2 on itself. The slab was cut from the crystal at rev-vdW-DF2's lattice (a = 3.698, b = 14.789, c = 3.674 Å), and is 8.9 Å thick, with its lowest 56% of atoms held and Si outermost. In rev-vdW-DF2 it had the lowest surface energy, by only 2.8%, of 36 endings of 9 low-index faces that aren't polar, each in its smallest cell, at chemical potentials midway between those of the film's equilibria with its two neighbouring solids. In rev-vdW-DF2's tests of this slab with Cl, CO and an adatom, a finer k-mesh than the energies' moved an energy of adsorption by up to 0.02 eV (1.3%), a wider cell (where the site was the same) by 0.03 eV (2.3%), and more held layers by 0.10 eV (7.1%), where the percentages are of those energies' mean size. By rev-vdW-DF2's static energies this ending would take up more Si even at the film's Si-poor limit, so a lone fragment here binds to a face that would probably be partly covered.", "method": "Plane-wave PAW DFT in our DFT code. rev-vdW-DF2 made the structures and vibrations, from starts that learned potentials proposed, and r²SCAN+rVV10, optB88-vdW and RPBE are single points on those structures. optB88-vdW is close kin to rev-vdW-DF2, so their agreement shows little, and RPBE has no dispersion, so it binds large fragments too weakly. A star marks what is adsorbed. Each fragment is alone in its cell on a clean face, where a film that grows is crowded and rough. Energies are electronic, with no zero-point energy unless they say so. The slab is Zr18Si36, with its lowest 30 atoms held, in a cell of 0.92 nm² by 25 Å, with a dipole correction. Its k-mesh is 2×2 shifted for structures and 3×3 for energies, which are extrapolated from a Gaussian smearing of 0.2 eV. Each energy had a search for lower electronic states. rev-vdW-DF2's also tested for a magnet, and the other methods have spin only where it found one. Wavenumbers are with the slab held still, so by the reduced mass the stretch of a bond to one of its atoms is too low, by up to about half where that atom is much the lighter. Reactants and products are each at their lowest found, and apart, from runs that aren't among those timed here. Atoms count as bonded within 1.22 times the sum of their covalent radii plus 0.1 Å, and hollows of different stacking aren't told apart.", "search": "The learned potential PET-MAD began 18 scans and 40 guesses with the bonds half made, and refined the lowest, which it also tried at 24 other places. Another learned potential climbed from 32 copies of the lowest tops. DFT tried 4 of the lowest paths, and a lower one may exist. Moves between sites and conformers are taken to be faster than the step. One calculator jumped between all these structures, which is the likely cause of any warning on its trajectory's energy.", "known_errors": ["Against 15 barriers of small molecules on Ru, Rh, Ir and NiAl, derived from measurements (three are those of functionals that match molecular beams, one of them RPBE), the mean absolute error was 0.41 eV (46% of the mean size) in rev-vdW-DF2, 0.50 (55%) in r²SCAN+rVV10, 0.35 (39%) in optB88-vdW and 0.16 (18%) in RPBE. On average rev-vdW-DF2 put the 7 from the gas 0.56 eV (77%) too low, the 5 splittings on the surface 0.29 eV (31%) too low and the 3 recombinations 0.28 eV (22%) too high. In rev-vdW-DF2, 29 differences between them of over 0.2 eV (0.87 on average) were 58% off, and 86% had the right sign. So rev-vdW-DF2 missed our pass mark (0.2 eV and 25%, with differences under 50% off and 85% right in sign). RPBE met it. Trends between faces are barely tested. No measured case had a halogen, a precursor or a large ligand, or was on Mo or a silicide.", "A random 162 steps were searched again on PET-MAD alone, about three times as hard and from another seed. In rev-vdW-DF2 its top was over 0.1 eV lower (about 14% of a typical barrier) in 24, and that much higher in 11. Only 10 of the lower ones were converged saddles that lead to the products, and those were at most 0.5 eV lower.", "As a test of the program alone, VASP made r²SCAN+rVV10 single points on the same structures for 1099 steps of smaller fragments without spin. Its barriers differed from our DFT code's by a mean 0.004 eV (0.6% of their mean size), and by at most 0.03."], "outcome": "The top is a saddle that was converged on DFT's forces, with a negative curvature along its mode. DFT relaxations from its two sides gave the structures before and after it. Those could stop at 0.05 eV/Å, so either may be a shelf and no true minimum.", "top_above_the_reactants_eV": {"rev-vdW-DF2": 0.4, "r²SCAN+rVV10": 0.53, "optB88-vdW": 0.49, "RPBE": 0.75, "range": "0.35 eV, 65% of their mean size (0.13 eV without RPBE)"}, "reaction_energy_eV": {"rev-vdW-DF2": -0.66, "r²SCAN+rVV10": -0.72, "optB88-vdW": -0.53, "RPBE": -0.31, "range": "0.41 eV, 74% of their mean size (0.19 eV without RPBE)", "signs": "agree"}, "rates": {"about": "By transition-state theory, at kT/h over the highest in free energy of the top and the two sides, with no tunnelling, diffusion or count of equivalent paths. Where two fragments meet, a constant is per site, and is to be multiplied by both coverages. The adsorbate's atoms vibrate harmonically on a rigid slab, with imaginary modes and those under 50 cm⁻¹ raised to that, which understates the entropy of what is loosely bound.", "°C": [200, 300, 400], "forward": {"rev-vdW-DF2_zero_point_change_to_the_top_eV": -0.03, "rev-vdW-DF2_prefactor_over_the_top_at_300_°C_per_s": "3.5e+11", "log10_rate_constant_per_s": {"rev-vdW-DF2": [7.6, 8.3, 8.8], "r²SCAN+rVV10": [6.2, 7.1, 7.8], "optB88-vdW": [6.6, 7.5, 8.1], "RPBE": [3.8, 5.2, 6.2], "range": [3.8, 3.1, 2.6], "range_without_RPBE": [1.4, 1.2, 1.0]}}, "backward": {"rev-vdW-DF2_zero_point_change_to_the_top_eV": -0.02, "rev-vdW-DF2_prefactor_over_the_top_at_300_°C_per_s": "1.3e+13", "log10_rate_constant_per_s": {"rev-vdW-DF2": [2.0, 3.9, 5.3], "r²SCAN+rVV10": [-0.1, 2.2, 3.9], "optB88-vdW": [2.3, 4.2, 5.6], "RPBE": [1.9, 3.9, 5.3], "range": [2.4, 2.0, 1.7], "range_without_RPBE": [2.4, 2.0, 1.7]}}}, "in_rev-vdW-DF2": {"apart": {"SiH2N(CH3)2*": "Si to 1 Si and 1 Zr; H to 1 Zr", "N(CH3)2*": "N to 1 Si and 1 Zr", "SiH2*": "Si to 2 Si and 2 Zr; H to 1 Zr"}, "along_the_path": {"before": {"eV_against_the_top_on_the_structures_mesh": -0.27, "parting_N5–Si10_Å": 1.97, "bonded": "N to 1 Si; Si to 2 Si and 2 Zr; H to 1 Zr"}, "top": {"eV_against_the_top_on_the_structures_mesh": 0.0, "parting_N5–Si10_Å": 2.77, "bonded": "N to 1 Si; Si to 1 Si and 2 Zr; H to 1 Zr"}, "after": {"eV_against_the_top_on_the_structures_mesh": -0.16, "parting_N5–Si10_Å": 3.85, "bonded": "N to 1 Si; Si to 1 Si and 2 Zr; H to 1 Zr"}}, "at_the_top": {"bonds_to_the_slab_Å": {"N5–Si(s)": [1.81], "Si10–Si(s)": [2.45], "Si10–Zr(s)": [2.75, 2.8], "H12–Zr(s)": [2.03]}, "own_bonds_Å": {"C1–N5": 1.46, "N5–C6": 1.47, "Si10–H11": 1.5, "Si10–H12": 1.58}, "bader_charge_e": -0.95, "bader_charges_e": {"C1": 0.32, "N5": -1.37, "C6": 0.31, "Si10": 1.03}, "work_function_eV": {"clean": 4.95, "with_it": 4.31}, "d_band_centre_of_the_bonded_atoms_when_clean_eV": 1.31, "largest_move_of_a_slab_atom_Å": 0.22, "wavenumbers_cm-1": "86i 84 131 135 184 191 222 259 266 279 332 465 505 549 655 912 1026 1065 1110 1124 1210 1285 1381 1406 1408 1423 1428 1447 1663 2099 2856 2884 2925 2939 2954 3003", "structure_Å": "C1 0.00 0.00 2.05; H2 -0.21 -0.92 1.48; H3 1.09 0.03 2.26; H4 -0.54 -0.08 3.01; N5 -0.47 1.18 1.33; C6 -0.25 2.38 2.15; H7 0.82 2.51 2.40; H8 -0.83 2.31 3.09; H9 -0.58 3.29 1.61; Si10 -3.21 1.23 0.94; H11 -3.31 1.20 2.44; H12 -2.46 2.62 0.85; Si(s) -0.16 1.30 -0.45; Zr(s) -2.46 2.93 -1.15; Zr(s) -4.45 -0.17 -1.08; Si(s) -5.16 2.45 0.10"}}, "run_times": ["a search for a fragment's poses with the learned potential PET-MAD (66 atoms): 388 s on 16 vCPUs (AMD EPYC).", "a search for a step's saddles with the learned potential PET-MAD (66 atoms): 537 s on 16 vCPUs (Intel Xeon).", "rev-vdW-DF2 search for a saddle and its ends in our DFT code, with the learned potential PET-MAD choosing the steps, 2 runs (66 atoms): 161 to 612 s each on 16 vCPUs (AMD EPYC, Intel Xeon).", "rev-vdW-DF2 relaxation of a slab in our DFT code (54 atoms): 18 s on 16 vCPUs (AMD EPYC).", "rev-vdW-DF2 single point on a slab in our DFT code, with a search for lower electronic states, 3 runs (54 to 66 atoms): 11 to 379 s each on 16 vCPUs (AMD EPYC, Intel Xeon).", "r²SCAN+rVV10 single point on a slab in our DFT code, with a search for lower electronic states, 2 runs (54 to 66 atoms): 77 to 105 s each on 16 vCPUs (AMD EPYC, Intel Xeon).", "optB88-vdW single point on a slab in our DFT code, with a search for lower electronic states, 2 runs (54 to 66 atoms): 41 to 50 s each on 16 vCPUs (AMD EPYC, Intel Xeon).", "RPBE single point on a slab in our DFT code, with a search for lower electronic states, 2 runs (54 to 66 atoms): 16 to 54 s each on 16 vCPUs (AMD EPYC, Intel Xeon).", "searches for saddles and their ends with a learned potential, and not DFT (66 atoms): 28 s on one shared H100.", "rev-vdW-DF2 force constants of an adsorbate by finite differences in our DFT code, 2 runs (66 atoms): 657 to 867 s each on 16 vCPUs (Intel Xeon)."]}